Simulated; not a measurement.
{"formula": "Ni7SnSb2", "space_group": "I4/mmm", "property": "orbital make-up of the electronic states", "method": {"name": "r²SCAN, with Löwdin's projections of the states", "program": "our DFT code", "known_error": "In our tests on 61 crystals, our DFT code and VASP agreed within 0.05 eV on a centre and 1 point on a share nine times in ten, but another choice of orbitals often changes a share by 10 to 60% of itself, and typically moves a centre by 0.1 eV, or by 0.3 for an early metal's d and 0.7 for a metal's p."}, "notes": ["Our DFT code projects the states on free atoms' orbitals, made orthogonal by Löwdin's method, and our own script averages over energy, so counts and shares are approximate.", "A shell's centre is the mean energy of the middle 80% of its filled states, over all its element's atoms, and its marks are the means around their 10% and 90% points. Its count includes its share of the bonds, so a formally empty shell has one too.", "Energies are from the Fermi level, and states are counted down to −12 eV, or −17 for Sn 5s, Sn 5p, Sb 5s and Sb 5p. A shell may have gaps between its marks, so its centre is a mean and needn't be a level. Weight in a distant band can pull a mark far out, and the centre too.", "Densities of states are of both spins, and are converged to about 5%, except beside narrow peaks and in dips. Those at the Fermi level are averaged over about 0.1 eV, so beside a steep edge they take in its tail.", "The rest of the states lies in shells that aren't named, such as most elements' outer s, or in no orbital, as between the atoms. Most metals' empty p shells aren't projected on, so their neighbours' counts and shares take in part of that weight.", "These states are calculated without spin–orbit coupling, which would split Sb 5p and Sn 5p."], "structure": {"cell": {"a": 3.685, "c": 21.209}, "sites": [["Ni", "2a", 0, 0, 0], ["Ni", "4d", 0, 0.5, 0.25], ["Ni", "8g", 0, 0.5, 0.086], ["Sn", "2b", 0, 0, 0.5], ["Sb", "4e", 0, 0, 0.1677]], "relaxed_in": "r²SCAN", "starting_structure": "a calculated one from the Alexandria database"}, "values": {"filled_shells": {"Ni 3d": {"electrons_per_atom": 9.0, "centre_eV": -1.91, "lower_mark_eV": -3.6, "upper_mark_eV": -0.8}, "Sn 5s": {"electrons_per_atom": 1.4, "centre_eV": -8.9, "lower_mark_eV": -10.6, "upper_mark_eV": -3.8}, "Sn 5p": {"electrons_per_atom": 3.1, "centre_eV": -4.62, "lower_mark_eV": -7.0, "upper_mark_eV": -1.9}, "Sb 5s": {"electrons_per_atom": 1.6, "centre_eV": -10.52, "lower_mark_eV": -11.7, "upper_mark_eV": -6.0}, "Sb 5p": {"electrons_per_atom": 3.7, "centre_eV": -4.33, "lower_mark_eV": -6.2, "upper_mark_eV": -1.5}}, "states_at_the_fermi_level_per_eV_per_atom": 0.31, "mean_states_per_eV_per_atom_in_ranges_from_the_fermi_level": {"−1.5 to 0 eV": 1.81, "−0.3 to 0 eV": 0.38, "0 to 0.3 eV": 0.4, "0 to 1.5 eV": 0.46}, "shares_at_the_fermi_level_percent": {"Ni 3d": 65, "Sb 5p": 17, "Sn 5p": 7, "Sb 5s": 1, "Sn 5s": 1, "the rest": 9}, "states_at_the_fermi_level_per_eV_per_atom_of_its_element": {"Ni 3d": 0.29, "Sn 5s": 0.028, "Sn 5p": 0.22, "Sb 5s": 0.018, "Sb 5p": 0.27}}, "ground_state": {"method": "r²SCAN", "program": "our DFT code", "energy_above_hull_meV_per_atom": 82, "magnetic_order": "none"}, "notes_on_the_results": {"notes": ["Within 1.5 eV of the Fermi level the density of states, per eV and atom and averaged over about 0.1 eV, is highest (4.26) at −1.30 eV. It stays above half of that from −1.68 to −1.02 eV, which reaches beyond those 1.5 eV. Within 1.5 eV of the Fermi level it is lowest (0.25) at the upper end of that range."]}, "run_times": {"this_property": ["Our DFT code, r²SCAN single point with density of states (10 atoms, 10×10×10 k-mesh, 18×18×18 k-mesh for the density of states): 60 s on 16 vCPUs (Intel Xeon)."]}}